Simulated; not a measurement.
{"material": "amorphous In₄₁Sn₂₃Zn₂₂W₁₄ oxide", "nominal_atomic_percent": {"In": 15.1, "O": 63.17, "Sn": 8.47, "W": 5.16, "Zn": 8.1}, "how_its_cells_were_made": "The learned potential PET-MAD-S 1.6 cooled 6 melts of about 101 atoms (starting temperature 3300 to 4300 K) at 72 to 94 K/ps, with its pressure corrected to DFT's, to 45% of their starting temperature, and then to 300 K in a few ps. VASP, in r²SCAN+rVV10 without spin, then relaxed each glass's atoms and volume at 0 K. Springs kept the hot anions from pairing. So fast a quench leaves more disorder than a real glass has, and the composition may really crystallise or unmix.", "cell": "Number 2 of 6. One cell's values scatter about the glass's.", "atoms_in_the_cell": {"In": 14, "O": 63, "Sn": 8, "W": 6, "Zn": 8}, "structure": {"method": "A learned potential's quench, last relaxed in r²SCAN+rVV10 by our DFT code.", "cubic_cell_side_angstrom": 11.058, "positions_angstrom": {"In": [[2.5, 9.16, 4.05], [7.23, 3.26, 9.64], [4.32, 0.29, 1.82], [6.93, 6.21, 7.15], [9.5, 9.03, 6.82], [7.45, 2.5, 1.93], [3.69, 6.36, 6.69], [6.64, 5.42, 2.37], [2.12, 2.97, 7.29], [2.45, 10.76, 7.72], [1.05, 4.6, 4.5], [6.83, 10.72, 3.85], [0.64, 7.44, 2.05], [9.34, 6.72, 4.54]], "O": [[2.67, 9.25, 9.09], [4.25, 10.2, 3.54], [6.22, 0.94, 2.41], [2.34, 10.75, 5.54], [5.39, 3.8, 1.71], [7.82, 8.01, 7.55], [5.79, 1.43, 5.07], [3.65, 6.19, 8.9], [6.47, 6.96, 0.74], [3.74, 7.74, 5.09], [4.24, 2.71, 6.69], [6.67, 1.45, 8.68], [11.0, 6.4, 8.99], [8.74, 7.61, 10.56], [0.55, 8.53, 3.81], [5.14, 3.94, 9.77], [10.36, 3.88, 10.87], [8.04, 10.64, 6.99], [3.05, 3.18, 0.47], [2.41, 4.68, 2.88], [0.9, 1.12, 7.35], [3.1, 1.48, 8.69], [0.68, 8.56, 0.01], [7.36, 3.2, 6.29], [7.74, 10.13, 0.57], [0.36, 0.19, 3.48], [9.98, 4.77, 5.35], [5.22, 7.68, 7.49], [7.88, 4.51, 0.74], [0.68, 1.62, 10.02], [4.64, 10.71, 7.18], [3.51, 5.68, 0.55], [7.05, 3.71, 3.82], [6.65, 8.81, 2.87], [2.4, 0.05, 0.84], [9.65, 1.79, 5.65], [1.96, 5.21, 6.36], [5.0, 6.46, 3.04], [8.93, 8.81, 4.6], [2.55, 8.29, 1.96], [8.52, 6.46, 2.52], [4.82, 0.7, 10.93], [10.62, 10.25, 5.57], [10.41, 7.2, 6.27], [6.14, 9.64, 9.29], [3.32, 1.93, 2.79], [7.59, 5.13, 8.83], [10.74, 6.37, 0.58], [7.18, 6.56, 5.04], [9.4, 3.27, 2.72], [8.79, 0.15, 3.42], [10.98, 5.72, 3.13], [2.2, 3.96, 9.27], [9.15, 2.27, 8.85], [6.12, 9.46, 5.34], [7.62, 1.84, 0.03], [1.48, 2.72, 5.2], [10.38, 9.04, 8.8], [0.12, 3.81, 7.91], [9.78, 8.92, 2.07], [5.35, 5.02, 6.38], [4.49, 3.77, 4.16], [4.34, 8.6, 0.05]], "Sn": [[6.4, 9.51, 7.34], [2.52, 9.33, 0.06], [8.81, 3.31, 4.76], [0.52, 0.95, 5.4], [6.65, 0.16, 10.43], [5.68, 7.78, 4.35], [7.89, 8.35, 1.35], [9.74, 4.94, 1.55]], "W": [[3.59, 4.78, 10.05], [10.72, 2.9, 9.43], [10.09, 9.94, 3.65], [5.53, 3.24, 5.49], [3.63, 3.55, 2.19], [10.48, 7.73, 9.99]], "Zn": [[7.38, 6.12, 10.39], [0.04, 5.67, 7.14], [4.55, 8.32, 9.23], [2.71, 1.47, 10.56], [4.3, 0.11, 5.3], [4.37, 7.27, 1.41], [4.89, 1.4, 8.14], [8.26, 1.44, 7.17]]}}, "density": {"method": "The volume that VASP's r²SCAN+rVV10 gave after the learned potential's quench.", "known_error": "It was 4% from the measured density (root mean square) in 45 oxide glasses and dense films.", "g_per_cm3": 6.38}, "thermal_conductivity": {"method": "Calculated by the harmonic theory of Allen and Feldman, in r²SCAN+rVV10 without spin, by our plane-wave PAW DFT code. That relaxed the cell's atoms again at its volume, to 0.003 eV/Å, and found its force constants by perturbation theory, at 500 eV and Γ. They were interpolated to 4×4×4 wavevectors, with the long-ranged forces of the Born charges. A mode's diffusivity sums its couplings to the others by the heat flux, and we gave that sum's delta function a Gaussian's standard deviation of 1 meV, which is four spacings of the lower half of the modes. The modes have Bose–Einstein statistics, and the structure is frozen at every temperature. Anharmonicity, the long free paths of sound waves, any electrons' heat and a film's interfaces are left out.", "known_error": "It usually reads low, and it failed its check on films. For about 55 bulk oxide glasses at room temperature, it gave a median 0.8 of the measured value, and 0.65 to 1.1 for eight in ten. About a quarter of those were measured as diffusivities, which we multiplied by our own heat capacities. For 19 oxide and nitride films the median was 0.8 too, but that range was 0.5 to 1.6, and it predicted the changes between one laboratory's films no better than assuming none. In–Zn and In–Ga–Zn oxides read 0.45 to 0.75, and no oxide of Hf or Zr could be checked. Other temperatures are nearly unchecked, and the cold values can be much lower still, as Si₃N₄'s was at 100 K.", "at_300_k_w_per_m_k": 0.64, "along_x_y_and_z_at_300_k_w_per_m_k": [0.617, 0.611, 0.693], "by_temperature_w_per_m_k": {"100 K": 0.374, "150 K": 0.483, "200 K": 0.556, "250 K": 0.606, "300 K": 0.64, "400 K": 0.683, "500 K": 0.706, "600 K": 0.72}}, "dielectric_response": {"method": "Perturbation theory in r²SCAN+rVV10 by our DFT code, on a shifted 2×2×2 mesh, with the ions' part from the harmonic modes at Γ. One soft mode can dominate that part in a cell.", "known_error": "These weren't themselves checked against measurements. In 356 oxide cells both constants were a median 2% above those of a method in VASP, whose static constant erred by about 25% against measured oxides. That one was 1.6 to 1.8 times too high for five of nine films with much La or Zr, and only 0.4 to 0.6 of the four highest measured constants, those of Nb₂O₅, SrTa₂O₆, LaLuO₃ and a bismuth borate.", "electronic_dielectric_constant": 4.11, "static_dielectric_constant": 14.0, "mean_born_charges_e": {"In": 3.33, "O": -2.05, "Sn": 4.0, "W": 5.47, "Zn": 2.23}}, "run_times": ["r²SCAN+rVV10 relaxation, perturbation theory with a field and Allen–Feldman sums in our DFT code (99 atoms): 576 s on 16 vCPUs (AMD EPYC)."]}